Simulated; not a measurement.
{"formula": "Mg3Ru2IrSn3", "space_group": "P-62m", "property": "Bader charges", "method": {"name": "r²SCAN, with Bader's analysis of the density", "program": "our DFT code", "known_error": "In our tests on over 100 crystals, our DFT code's and VASP's mean charges of an element differed by 0.01 e in the median, and by about 0.3 e at most, in perchlorates, where our DFT code's match a calculation with all the electrons."}, "notes": ["A Bader charge is not an oxidation state: in a salt it's usually smaller, and in an alloy it also counts how the atoms share the space.", "Our own script averages the atoms' charges, and gives any maximum of the density on a bond between two like atoms of a non-metal or metalloid to those atoms.", "Electrons between the atoms, as in an electride, count as an atom's unless the density has a maximum there.", "The values leave out spin–orbit coupling."], "structure": {"cell": {"a": 7.477, "c": 3.251}, "sites": [["Mg", "3f", 0.2755, 0, 0], ["Ru", "2c", "1/3", "2/3", 0], ["Ir", "1b", 0, 0, 0.5], ["Sn", "3g", 0.6217, 0, 0.5]], "relaxed_in": "r²SCAN", "starting_structure": "a calculated one from the Alexandria database"}, "values": {"mean_charges_e": {"Mg": 1.58, "Ru": -1.18, "Ir": -2.33, "Sn": -0.02}, "mean_basin_volumes_Å3": {"Mg": 5.5, "Ru": 22.9, "Ir": 29.0, "Sn": 22.0}}, "ground_state": {"method": "r²SCAN", "program": "our DFT code", "energy_above_hull_meV_per_atom": 113, "magnetic_order": "none"}, "run_times": {"this_property": ["Our DFT code, r²SCAN single point with Bader charges (9 atoms, 735 k-points): 41 s on 4 vCPUs (Intel Xeon)."]}}